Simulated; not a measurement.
{"formula": "KHgPd2F8", "space_group": "P-1", "property": "electric field gradients and quadrupole couplings", "method": {"name": "r²SCAN", "program": "dft", "known_error": "These runs use the DFT code's usual PAW data, as the ground state did."}, "notes": ["The gradients are for atoms at rest. Vzz is the tensor's principal value of largest size. A coupling is the size of eQVzz/h, for the isotope's tabulated quadrupole moment Q (Stone, IAEA, INDC(NDS)-0833, 2021). A site's number counts its element's sites in the structure's order.", "Spin–orbit coupling is left out, which can move the gradients at and beside Hg. In our tests it moved some heavy elements' by next to nothing, and Bi's in Bi₂Se₃ by over half.", "We haven't compared a gradient at Hg with measurement, so the known error doesn't cover it.", "The gradients are those of the magnetic state, whose order, uneven filling of the orbitals or slight distortion can give a site a gradient or an asymmetry that the structure's symmetry forbids. Where it makes a site's atoms differ, the largest is given. An NQR line leaves out the hyperfine field of that order, which would split it.", "The remaining notes are on the crystal's structure and ground state.", "Without a U, r²SCAN can turn an insulating oxide or halide with moments into a metal.", "r²SCAN can give a metal moments that are too large, or that the real one lacks, and can choose the wrong order."], "caution": "Some of these results are doubtful; see the notes after them.", "structure": {"cell": {"a": 4.289, "b": 5.333, "c": 8.186, "alpha": 83.5, "beta": 88.41, "gamma": 80.96}, "sites": [["K", "1a", 0, 0, 0], ["Hg", "1b", 0, 0, 0.5], ["Pd", "2i", 0.4933, 0.5025, 0.2738], ["F", "2i", 0.0959, 0.7366, 0.2993], ["F", "2i", 0.1107, 0.7336, 0.7458], ["F", "2i", 0.423, 0.275, 0.4754], ["F", "2i", 0.4352, 0.2859, 0.9256]], "relaxed_in": "r²SCAN", "starting_structure": "a calculated one from the Alexandria database"}, "values": {"sites": {"K": {"Vzz_1e21_V_per_m2": -0.74, "asymmetry": 0.94, "isotope": "39K", "quadrupole_coupling_size_MHz": 1.08, "highest_NQR_line_MHz": 0.614}, "Hg": {"Vzz_1e21_V_per_m2": 17.3, "asymmetry": 0.57, "Vzz_axis": "along a", "isotope": "201Hg", "quadrupole_coupling_size_MHz": 162, "highest_NQR_line_MHz": 85.5}, "Pd": {"Vzz_1e21_V_per_m2": null}, "F1": {"Vzz_1e21_V_per_m2": 15.4, "asymmetry": 0.49}, "F2": {"Vzz_1e21_V_per_m2": 14.1, "asymmetry": 0.56}, "F3": {"Vzz_1e21_V_per_m2": 11.5, "asymmetry": 0.31}, "F4": {"Vzz_1e21_V_per_m2": 18.6, "asymmetry": 0.11}}}, "ground_state": {"method": "r²SCAN", "program": "dft", "energy_above_hull_meV_per_atom": 72, "magnetic_order": "ferromagnetic", "kind_of_order_is_decided_in_this_method": false}, "notes_on_the_results": {"notes": ["In 10²¹ V/m², Vzz comes out as −16.4 (asymmetry 0.24) at Pd. That isn't given as a value, since it's what is left of large parts that cancel, on which our codes have disagreed.", "At K, F1, F2, F3 and F4, a coarser mesh of k-points may change the gradient by up to a quarter, or by 0.04 × 10²¹ V/m² where it is small.", "Where the asymmetry is near 1, Vzz's sign and axis say little.", "The remaining notes are on the crystal's structure and ground state.", "The magnetic order is undecided, since the lowest states are too close to rank with confidence."]}, "run_times": {"this_property": ["r²SCAN single point with electric field gradients (12 atoms, 1,040 k-points, spin-polarised): 2.8 min on 16 vCPUs (Intel Xeon).", "r²SCAN single point with electric field gradients on a coarser k-mesh as a check (12 atoms, 480 k-points, spin-polarised): 58 s on 16 vCPUs (Intel Xeon).", "Together these used 61 vCPU-minutes."]}}